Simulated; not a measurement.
{"step": "HCHO* → HCO* + H*", "covered_by": "PF3*, 3 in the cell, or 2.9 a nm²", "face": "Ir(111)", "about": "Part of a network of reactions for the thermal atomic layer deposition of Ir on itself. The slab was cut from the crystal at rev-vdW-DF2's lattice (a = 3.859 Å), and is 11.1 Å thick, with its lowest 67% of atoms held. In rev-vdW-DF2's tests of this slab with Cl, CO and an adatom, a finer k-mesh than the energies' moved an energy of adsorption by up to 0.02 eV (1.0%), a wider cell (where the site was the same) by 0.05 eV (2.3%), and more held layers by 0.06 eV (2.9%), where the percentages are of those energies' mean size.", "method": "Plane-wave PAW DFT in our DFT code. rev-vdW-DF2 made the structures and vibrations, from starts that learned potentials proposed, and r²SCAN+rVV10, optB88-vdW and RPBE are single points on those structures. optB88-vdW is close kin to rev-vdW-DF2, so their agreement shows little. RPBE has no dispersion, so it binds large fragments too weakly, to the slab and to each other. A star marks what is adsorbed. Energies are electronic, with no zero-point energy unless they say so. PET-MAD ran with D3 dispersion. The slab is Ir96, with its lowest 64 atoms held, in a cell of 1.03 nm² by 27.5 Å, with a dipole correction. Its k-mesh is 2×2 shifted for structures and 3×3 shifted for energies, which are extrapolated from a Gaussian smearing of 0.2 eV. Each energy had a search for lower electronic states. rev-vdW-DF2's also tested for a magnet, and the other methods have spin only where it found one. In a bond or a structure the slab's atoms are marked (s) and the layer's (l), and z is from the slab's highest atom under the layer alone. Atoms count as bonded within 1.22 times the sum of their covalent radii plus 0.1 Å, and hollows of different stacking aren't told apart. Wavenumbers are with the slab held still, so by the reduced mass the stretch of a bond to one of its atoms is too low, by up to about half where that atom is much the lighter. The layer is held still too, so the stretch of a heavy atom's bond to one of its light atoms can be several times too low. The layer's copies are spectators, and whatever the equation names is added to them. Every structure has that same count, which stay whole on the slab but are arranged anew, and its energy is taken against the layer alone, as its own search arranged it, which needn't be the lowest way. What is added can squeeze the spectators into the rest of a small cell, which can cost more than on a wide face at this coverage. Only a metal atom that is added, bare or in a complex, may bond to spectators, and not if one of its ligands is their like. Any other bond to one counts as another species, and so as another step. Whether such a layer would form, or last at a process's temperature, isn't tested here. Each reactant and product is at its lowest found, in a cell of its own with the whole layer.", "the_layer_alone_in_rev-vdW-DF2": {"copies_by_their_bonds": {"P to 1 Ir": 3}}, "search": "The learned potential PET-MAD began 18 scans and 40 guesses with the bonds half made, tried tops in 64 further arrangements of the spectators, and refined the lowest. DFT tried 3 of its lowest paths, and a lower one may exist. Moves between sites, of the spectators too, are taken to be faster than the step.", "known_errors": ["Against 15 barriers of small molecules on Ru, Rh, Ir and NiAl, derived from measurements (three are those of functionals that match molecular beams, one of them RPBE), the mean absolute error was 0.41 eV (46% of the mean size) in rev-vdW-DF2, 0.50 (55%) in r²SCAN+rVV10, 0.35 (39%) in optB88-vdW and 0.16 (18%) in RPBE. On average rev-vdW-DF2 put the 7 from the gas 0.56 eV (77%) too low, the 5 splittings on the surface 0.29 eV (31%) too low and the 3 recombinations 0.28 eV (22%) too high. In rev-vdW-DF2, 29 differences between them of over 0.2 eV (0.87 on average) were 58% off, and 86% had the right sign. So rev-vdW-DF2 missed our pass mark (0.2 eV and 25%, with differences under 50% off and 85% right in sign). RPBE met it. Trends between faces are barely tested. No measured case had a halogen, a precursor or a large ligand, or was on Mo or a silicide.", "That check is of clean faces. Among spectators only two values were checked, water's binding among O on Ru and CO's barrier to burning among O on Rh (with 0.44 of a layer, against the measured 0.5), and the mean absolute error was 0.18 eV (20% of the mean size) in rev-vdW-DF2, 0.33 (37%) in r²SCAN+rVV10, 0.18 (21%) in optB88-vdW and 0.27 (30%) in RPBE. These are too few for a pass.", "A lower arrangement may exist. A fragment that is no step's reactant has seldom had such a start.", "Of 161 random states and tops on covered faces, a search twice as long from another seed found one lower by over 0.1 eV for 29 (18%), by 1.12 eV at most, and only a higher one for 25. It found one for 1 of the 2 that had none.", "In 14 random cases with no spin in the narrower cells, VASP's r²SCAN+rVV10 gave the saddles' heights over their two ends within 0.008 eV of this program's on average (1.0% of their mean size), and 0.04 eV at worst."], "outcome": "The top is a saddle that was converged on DFT's forces, with a negative curvature along its mode. DFT relaxations from its two sides gave the structures before and after it. Those could stop at 0.05 eV/Å, so either may be a shelf and no true minimum. The saddle's mode hardly changes the reacting C–H distance, so it's mainly another motion, such as a turn, a slide or an approach to the slab.", "top_above_the_reactants_eV": {"covered": {"rev-vdW-DF2": 0.14, "r²SCAN+rVV10": 0.14, "optB88-vdW": 0.15, "RPBE": 0.13, "range": "0.02 eV, 14% of their mean size (0.01 eV without RPBE)"}, "clean": {"rev-vdW-DF2": 0.18, "r²SCAN+rVV10": 0.21, "optB88-vdW": 0.2, "RPBE": 0.14}}, "top_above_the_free_molecule_eV": {"covered": {"rev-vdW-DF2": -0.94, "r²SCAN+rVV10": -1.15, "optB88-vdW": -0.92, "RPBE": -0.11, "range": "1.04 eV, 133% of their mean size (0.23 eV without RPBE)", "signs": "agree"}, "clean": {"rev-vdW-DF2": -0.89, "r²SCAN+rVV10": -1.12, "optB88-vdW": -0.83, "RPBE": -0.12}}, "top_above_the_products_eV": {"covered": {"rev-vdW-DF2": 0.72, "r²SCAN+rVV10": 0.82, "optB88-vdW": 0.72, "RPBE": 0.74, "range": "0.10 eV, 13% of their mean size (0.10 eV without RPBE)"}, "clean": {"rev-vdW-DF2": 0.81, "r²SCAN+rVV10": 0.92, "optB88-vdW": 0.81, "RPBE": 0.83}}, "reaction_energy_eV": {"covered": {"rev-vdW-DF2": -0.58, "r²SCAN+rVV10": -0.68, "optB88-vdW": -0.57, "RPBE": -0.61, "range": "0.11 eV, 18% of their mean size (0.11 eV without RPBE)", "signs": "agree"}, "clean": {"rev-vdW-DF2": -0.62, "r²SCAN+rVV10": -0.71, "optB88-vdW": -0.61, "RPBE": -0.69}}, "rise_of_the_top_from_the_clean_face_eV": {"rev-vdW-DF2": -0.04, "r²SCAN+rVV10": -0.03, "optB88-vdW": -0.09, "RPBE": 0.01, "range": "0.10 eV, of values near zero (0.06 eV without RPBE)", "signs": "too near zero to tell"}, "rates": {"about": "By transition-state theory, at kT/h over the highest in free energy of the top and the two sides, with no tunnelling, diffusion or count of equivalent paths. Where two fragments meet, a constant is per site, and is to be multiplied by both coverages. The adsorbate's atoms vibrate harmonically on a rigid slab, with imaginary modes and those under 50 cm⁻¹ raised to that, which understates the entropy of what is loosely bound. They leave out the layer's own vibrations and the entropy of its arrangements.", "°C": [200, 300, 400], "forward": {"rev-vdW-DF2_zero_point_change_to_the_top_eV": -0.07, "rev-vdW-DF2_prefactor_over_the_top_at_300_°C_per_s": "5.8e+12", "log10_rate_constant_per_s": {"rev-vdW-DF2": [12.1, 12.2, 12.3], "r²SCAN+rVV10": [12.0, 12.1, 12.3], "optB88-vdW": [11.9, 12.1, 12.2], "RPBE": [12.2, 12.3, 12.4], "range": [0.3, 0.2, 0.2], "range_without_RPBE": [0.2, 0.1, 0.1]}}, "backward": {"rev-vdW-DF2_zero_point_change_to_the_top_eV": 0.05, "rev-vdW-DF2_prefactor_over_the_top_at_300_°C_per_s": "2.2e+12", "log10_rate_constant_per_s": {"rev-vdW-DF2": [4.2, 5.6, 6.6], "r²SCAN+rVV10": [3.1, 4.7, 5.8], "optB88-vdW": [4.1, 5.6, 6.5], "RPBE": [3.9, 5.4, 6.4], "range": [1.1, 0.9, 0.8], "range_without_RPBE": [1.1, 0.9, 0.8]}}, "from_the_gas": {"about": "Of an ideal gas that is trapped at every collision, and then either leaves or takes this step, on 15 sites a nm². It assumes a free way to where the path begins, which may be a ready hole in the layer, so the real chance may be orders of magnitude lower.", "collisions_per_site_and_s_at_10_Pa": [15000.0, 13000.0, 12000.0], "log10_chance_per_collision_if_the_way_in_is_free": {"rev-vdW-DF2": [0.0, 0.0, 0.0], "r²SCAN+rVV10": [0.0, 0.0, 0.0], "optB88-vdW": [0.0, 0.0, 0.0], "RPBE": [-3.7, -3.8, -3.9], "range": [3.7, 3.8, 3.9], "range_without_RPBE": [0.0, 0.0, 0.0]}}}, "in_rev-vdW-DF2": {"apart": {"HCHO*": "C to 1 Ir; O to 2 Ir", "HCO*": "C to 1 Ir; O to 1 Ir", "H*": "H to 1 Ir"}, "along_the_path": {"before": {"eV_against_the_top_on_the_structures_mesh": -0.1, "parting_C1–H3_Å": 1.1, "bonded": "C to 1 Ir; O to 1 Ir"}, "top": {"eV_against_the_top_on_the_structures_mesh": 0.0, "parting_C1–H3_Å": 1.15, "bonded": "C to 1 Ir; O to 1 Ir"}, "after": {"eV_against_the_top_on_the_structures_mesh": -0.66, "parting_C1–H3_Å": 2.68, "bonded": "C to 1 Ir; H to 1 Ir; O to 1 Ir"}}, "at_the_top": {"bonds_to_the_slab_Å": {"C1–Ir(s)": [2.13], "O4–Ir(s)": [2.03]}, "own_bonds_Å": {"C1–H2": 1.11, "C1–H3": 1.15, "C1–O4": 1.36}, "bader_charge_e": -0.4, "bader_charges_e": {"C1": 0.45, "H2": 0.07, "H3": 0.01, "O4": -0.94}, "work_function_eV": {"the_layer_alone": 5.55, "with_it": 5.42}, "wavenumbers_cm-1": "157i 204 243 406 448 539 970 1092 1138 1335 2326 2908", "to_the_nearest_spectators_Å": ["H3–F(l) 2.60", "O4–P(l) 3.34", "O4–F(l) 3.67"], "structure_Å": "C1 0.00 0.00 1.74; H2 0.63 0.40 2.55; H3 -1.03 0.52 1.78; O4 -0.15 -1.35 1.77; Ir(s) 0.88 0.58 -0.12; Ir(s) -0.47 -1.79 -0.19; F(l) -3.33 0.65 2.98; P(l) -1.86 -4.19 2.15; F(l) 2.94 -2.96 2.92"}}, "notes": ["On the clean face, the saddle's mode hardly changes the reacting C–H distance, so it's mainly another motion, such as a turn, a slide or an approach to the slab."], "doubts": ["The barrier to getting through the layer from the gas has no estimate here, and may be what limits this step.", "Some of these results are doubtful; see the notes after them."], "notes_on_the_results": {"doubts": ["In rev-vdW-DF2 1 of 3 starts of HCHO* on the clean face didn't stay as they were. The lowest of those became HCO* + H*, 0.55 eV below the given state, which may be short-lived."]}, "run_times": ["a search for a fragment's layers with the learned potential PET-MAD (128 atoms): 2,328 s on 16 vCPUs (AMD EPYC).", "anneals by molecular dynamics, and relaxations with a learned potential, and not DFT (108 atoms): 124 s on one shared H100.", "relaxations with a learned potential, and not DFT (108 atoms): 2 s on one shared H100.", "rev-vdW-DF2 relaxation of a slab in our DFT code, 5 runs (108 atoms): 72 to 129 s each on 16 vCPUs (AMD EPYC).", "rev-vdW-DF2 single point on a slab in our DFT code, with a search for lower electronic states, 3 runs (108 to 112 atoms): 36 to 680 s each on 16 vCPUs (AMD EPYC).", "a search for a fragment's poses with the learned potential PET-MAD (100 atoms): 155 s on 16 vCPUs (AMD EPYC).", "a search for a step's saddles with the learned potential PET-MAD, 2 runs (100 to 112 atoms): 637 to 2,135 s each on 16 vCPUs (AMD EPYC, Intel Xeon).", "a search for a fragment's poses among spectators with the learned potential PET-MAD (112 atoms): 968 s on 16 vCPUs (Intel Xeon).", "rev-vdW-DF2 search for a saddle and its ends in our DFT code, with the learned potential PET-MAD choosing the steps (112 atoms): 1,380 s on 16 vCPUs (AMD EPYC).", "r²SCAN+rVV10 single point on a slab in our DFT code, with a search for lower electronic states, 2 runs (108 to 112 atoms): 253 to 264 s each on 16 vCPUs (AMD EPYC).", "optB88-vdW single point on a slab in our DFT code, with a search for lower electronic states, 2 runs (108 to 112 atoms): 64 to 72 s each on 16 vCPUs (AMD EPYC).", "RPBE single point on a slab in our DFT code, with a search for lower electronic states, 2 runs (108 to 112 atoms): 71 to 89 s each on 16 vCPUs (AMD EPYC).", "rev-vdW-DF2 force constants of an adsorbate by finite differences in our DFT code (112 atoms): 690 s on 16 vCPUs (AMD EPYC)."]}